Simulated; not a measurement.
{"formula": "NiPt3", "space_group": "Cmmm", "property": "relaxed structure and formation energy", "method": {"name": "r²SCAN", "program": "our DFT code", "known_error": "On magnetic metals in our tests, it missed measured formation enthalpies by 0.08 eV per atom and volumes by 2% on average. Its competing phases and elements may have used one too. Put on one zero, their energies agreed within 0.13 meV per atom in nine of ten, but about one magnetic run in fifty ended in another state."}, "notes": ["A learned potential took the relaxation's first steps, and DFT finished it. No distortion of lower symmetry was looked for, except any that an order of spins or orbitals brings, so the crystal may be unstable against one.", "The values with spin–orbit coupling rest on a further run, with no atom moved and the spins started along c. All the others leave it out. In our tests on six compounds, our DFT code and VASP differed by 0.01 eV per atom on average in the coupling's effect on the formation energy.", "The hull is built from a list of measured and predicted phases of these elements, in the same method. Most of those were relaxed by a learned potential and then loosely by DFT, which in a few left the potential's cell as it was.", "In our tests the cohesive energies of 22 transition metals missed by 0.4 eV per atom on average, and a compound carries its elements' errors in proportion.", "The states at the Fermi level are averaged over about 0.1 eV.", "A label such as Pt1 counts that element's sites, in the structure's order.", "The formation energy is relative to ferromagnetic fcc Ni and fcc Pt.", "r²SCAN can give a metal moments that are too large, or that the real one lacks, and can choose the wrong order."], "structure": {"cell": {"a": 5.435, "b": 7.715, "c": 2.751}, "sites": [["Ni", "2a", 0, 0, 0], ["Pt", "2b", 0.5, 0, 0], ["Pt", "4f", 0.25, 0.25, 0.5]], "relaxed_in": "r²SCAN", "before_relaxation": {"source": "a calculated one from the Alexandria database", "space_group": "Cmmm", "cell": {"a": 5.5, "b": 7.766, "c": 2.759}, "sites": [["Ni", "2a", 0, 0, 0], ["Pt", "2b", 0.5, 0, 0], ["Pt", "4f", 0.25, 0.25, 0.5]]}}, "values": {"formation_energy_eV_per_atom": -0.091, "energy_above_hull_meV_per_atom": 10, "cohesive_energy_eV_per_atom": 5.51, "band_gap_eV": 0.0, "states_at_fermi_level_per_eV_per_atom": 0.88, "unenhanced_sommerfeld_coefficient_mJ_per_K2_per_mol_of_atoms": 2.06, "density_g_per_cm3": 18.54, "volume_Å3_per_atom": 14.42, "magnetic_order": "ferromagnetic", "kind_of_order_is_decided_in_this_method": true, "net_moment_μB_per_formula_unit": 1.64, "formation_energy_with_spin_orbit_eV_per_atom": -0.081, "band_gap_with_spin_orbit_eV": 0.0, "states_at_fermi_level_with_spin_orbit_per_eV_per_atom": 0.9, "dimensions_of_bonding": 3, "is_polar": false, "nearest_neighbours_Å": {"Ni–Pt": 2.72, "Pt–Pt": 2.72}, "neighbours": {"Ni": "10 Pt (2 at 2.72 and 8 at 2.73 Å) and 2 Ni at 2.75 Å [cuboctahedron]", "Pt1": "2 Ni at 2.72 Å and 10 Pt (8 at 2.73 and 2 at 2.75 Å) [cuboctahedron]", "Pt2": "8 Pt (2 at 2.72, 4 at 2.73 and 2 at 2.75 Å) and 4 Ni at 2.73 Å [cuboctahedron]"}, "lowest_mixture_of_other_formulas": [{"formula": "Ni2Pt7", "space_group": "P-31m", "share_of_atoms": 0.75, "formation_energy_eV_per_atom": -0.093, "structure_is_from": "Alexandria"}, {"formula": "NiPt2", "space_group": "I4/mmm", "share_of_atoms": 0.25, "formation_energy_eV_per_atom": -0.125, "structure_is_from": "Alexandria"}], "energy_above_that_mixture_meV_per_atom": 10}, "notes_on_the_results": {"notes": ["Another structure of this formula, one built by analogy with a form of CoPt₃, in space group R-3m, lies 7 meV per atom below the crystal. That structure has a formation energy of −0.098 eV per atom and 14.4 Å³ per atom, and is listed with 4 atoms in its primitive cell. On its own mesh of k-points, that structure's gap is zero in r²SCAN."]}, "run_times": {"relaxation_and_ground_state": ["The learned potential PET-OMat, first guess at the structure, which DFT may not use (4 atoms): 9 s on 4 vCPUs (AMD EPYC).", "Our DFT code, r²SCAN single point, 11 runs: from 5 s (4 atoms, 600 k-points, light settings) to 25 s (8 atoms, 320 k-points, spin-polarised, light settings) on 4 vCPUs (AMD EPYC), summing to 2.2 min.", "Our DFT code, r²SCAN single point, 7 runs (spin-polarised): from 9 s (8 atoms, 330 k-points, light settings) to 53 s (16 atoms, 384 k-points) on 16 vCPUs (AMD EPYC), summing to 2.6 min.", "Our DFT code, r²SCAN relaxation, 6 runs (spin-polarised): from 10 s (4 atoms, 704 k-points, 5 steps) to 68 s (16 atoms, 384 k-points, 4 steps) on 16 vCPUs (AMD EPYC), summing to 3.1 min.", "Our DFT code, r²SCAN single point with band energies (4 atoms, 3,456 k-points, bands at 553 k-points, spin-polarised): 27 s on 16 vCPUs (AMD EPYC).", "Our DFT code, r²SCAN single point with density of states (4 atoms, 2,662 k-points, spin-polarised): 13 s on 16 vCPUs (AMD EPYC).", "Our DFT code, r²SCAN+SOC single point with density of states (4 atoms, 2,662 k-points): 3.2 min on 16 vCPUs (AMD EPYC).", "Together these used 2.7 vCPU-hours."]}}